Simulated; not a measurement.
{"formula": "LaMgSi2", "space_group": "I4_1/amd", "property": "surface energy and work function", "of": {"face": "(0 0 1)", "terminations": ["2 Mg, with Si at 1.77 Å beneath it as cut", "Si, with La at 1.07 Å beneath it as cut"]}, "method": {"name": "r²SCAN on a slab", "program": "dft", "known_error": "In our r²SCAN tests, work functions were 0.2 eV too low on average and up to 0.7 (37 faces of 16 crystals), and five elements' mean surface energies within 21% of measurement; compounds' are untested."}, "notes": ["The surface stress is rough: in our test on one face of a metal, it went from 0.8 to 1.9 N/m with the mesh and the thickness.", "The cut breaks 21.3 La–Mg (3.57 Å) and 21.3 Mg–Si (2.80 Å) bonds per nm², for the two new faces together.", "The slab's two sides differ, so its energy and stress are their means, and any pair of numbers is in the order of the terminations.", "The slab is bare and stoichiometric. A learned potential (PET-OMat) chose its cut and starting positions, from which r²SCAN relaxed it, with its middle held. A reconstruction may have been missed, and no other thickness was tried."], "structure": {"origin_choice": 2, "cell": {"a": 4.331, "c": 36.938}, "sites": [["La", "8e", 0, 0.25, 0.2982], ["Mg", "8e", 0, 0.25, 0.125], ["Si", "8e", 0, 0.25, 0.7641], ["Si", "8e", 0, 0.25, 0.8271]], "relaxed_in": "r²SCAN", "starting_structure": "a calculated one from the Materials Project", "slab": {"atoms": 16, "thickness_A": 18.5, "surface_cell": {"a": 4.33, "b": 4.33, "gamma": 90.0}}}, "values": {"mean_surface_energy_J_per_m2": 1.11, "work_function_eV": [3.92, 4.54], "mean_tensile_surface_stress_averaged_over_directions_N_per_m": 1.7, "outer_atoms_move_out_from_slab_middle_A": [{"Mg": 0.03}, {"Si": 0.03}]}, "ground_state": {"method": "r²SCAN", "program": "dft", "energy_above_hull_meV_per_atom": 0, "magnetic_order": "none"}, "run_times": {"this_property": ["The learned potential PET-OMat, first guess at the structure, which DFT may not use (16 atoms): 8 s on 4 vCPUs (AMD EPYC).", "The learned potential PET-OMat, screening and relaxations of candidate slabs, 3 runs (at most 112 atoms): from 51 s (1 face) to 8.0 min (13 faces) on 16 vCPUs (AMD EPYC), summing to 11 min.", "r²SCAN relaxation in a fixed cell, 3 runs (cell with vacuum, 5 steps): from 19 s (16 atoms, 81 k-points) to 2.1 min (64 atoms, 12 k-points) on 16 vCPUs (AMD EPYC), summing to 3.4 min.", "r²SCAN single point, 6 runs: from 18 s (16 atoms, 169 k-points, cell with vacuum) to 69 s (48 atoms, 39 k-points, cell with vacuum) on 16 vCPUs (AMD EPYC), summing to 4.5 min.", "Together these used 5.1 vCPU-hours.", "These runs were for 3 cuts of its faces together."]}}